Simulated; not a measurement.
{"formula": "CsNa3(NO3)4", "space_group": "R32", "property": "electric field gradients and quadrupole couplings", "method": {"name": "r²SCAN", "program": "dft", "known_error": "In our tests on 74 crystals, 83 quadrupole couplings of various elements lay typically 10% from the measured ones, and within 25% four times in five, though small ones can be far off."}, "notes": ["The gradients are for atoms at rest. Vzz is the tensor's principal value of largest size. A coupling is the size of eQVzz/h, for the isotope's tabulated quadrupole moment Q (Stone, IAEA, INDC(NDS)-0833, 2021). A site's number counts its element's sites in the structure's order.", "The remaining notes are on the crystal's structure and ground state.", "The gap in r²SCAN is typically 20 to 30% too narrow, by our tests."], "caution": "Some of these results are doubtful; see the notes after them.", "structure": {"cell": {"a": 10.403, "c": 9.323}, "sites": [["Cs", "3a", 0, 0, 0], ["Na", "9d", 0.5365, 0, 0], ["N", "3b", 0, 0, 0.5], ["N", "9e", 0.4685, 0, 0.5], ["O", "9e", 0.5901, 0, 0.5], ["O", "9e", 0.8795, 0, 0.5], ["O", "18f", 0.0208, 0.2221, 0.7888]], "relaxed_in": "r²SCAN", "starting_structure": "a calculated one from the Alexandria database"}, "values": {"sites": {"Cs": {"Vzz_1e21_V_per_m2": -10.3, "asymmetry": 0.0, "isotope": "133Cs", "quadrupole_coupling_size_MHz": 0.851, "highest_NQR_line_MHz": 0.182}, "Na": {"Vzz_1e21_V_per_m2": 0.33, "asymmetry": 0.83, "Vzz_axis": "at 63° to its shortest bond (to O)", "isotope": "23Na", "quadrupole_coupling_size_MHz": 0.835, "highest_NQR_line_MHz": 0.463}, "N1": {"Vzz_1e21_V_per_m2": -0.191, "asymmetry": 0.0, "isotope": "14N", "quadrupole_coupling_size_MHz": 0.094, "highest_NQR_line_MHz": 0.071}, "N2": {"Vzz_1e21_V_per_m2": -0.33, "asymmetry": 0.25, "isotope": "14N", "quadrupole_coupling_size_MHz": 0.165, "highest_NQR_line_MHz": 0.135}, "O1": {"Vzz_1e21_V_per_m2": 22.2, "asymmetry": 0.8, "isotope": "17O", "quadrupole_coupling_size_MHz": 13.7, "highest_NQR_line_MHz": 3.75}, "O2": {"Vzz_1e21_V_per_m2": 22.0, "asymmetry": 0.88, "isotope": "17O", "quadrupole_coupling_size_MHz": 13.6, "highest_NQR_line_MHz": 3.67}, "O3": {"Vzz_1e21_V_per_m2": 21.5, "asymmetry": 0.92, "isotope": "17O", "quadrupole_coupling_size_MHz": 13.3, "highest_NQR_line_MHz": 3.57}}}, "ground_state": {"method": "r²SCAN", "program": "dft", "energy_above_hull_meV_per_atom": 35, "magnetic_order": "none"}, "notes_on_the_results": {"notes": ["Where the asymmetry is near 1, Vzz's sign and axis say little."]}, "run_times": {"this_property": ["r²SCAN single point with electric field gradients (20 atoms, 144 k-points): 24 s on 4 vCPUs (Intel Xeon)."]}}